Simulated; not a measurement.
{"series": "Wet etching by water, with no further water molecules: M(OH)₃–OM(OH)₃", "what_changes": "the element M", "about": "These values are gathered from the members' own records, and the series may have further members that aren't given here. A pair of members is compared in the methods that have both. The methods disagree on it if two put it in opposite orders, each by more than any stated margin, and it's otherwise too close to tell if one is within that margin. Signs are counted likewise. A percentage is null where the mean size is within the margin. Agreement between methods doesn't show that they're right.", "quantities": [{"quantity": "the free-energy barrier at 25 °C, in kJ/mol, as the largest rise from the separate reactants, their complex or an intermediate", "methods_and_checks": ["Each cluster is a free molecule, whose name gives the bond that breaks after a dash, or as atoms 1 and 2 of its SMILES, and one step's rate isn't a film's etch rate. The functionals' values are def2-TZVPD single points by PySCF 2.15.1, in SMD water unless another continuum is named, on B3LYP-D4's structures, which a learned potential proposed, and with B3LYP-D4's vibrations. Any CCSD(T) is Psi4 1.11's DLPNO, with MP2's correction to the basis limit and ωB97M-V's solvation. The separate reactants are the cluster alone, and the etchant with its waters, each at 1 mol/L but for water, which is pure. Every method's barrier is along the path whose top is the lowest found by ωB97M-V, though it may start from a minimum beside that path, and every method's highest free energy is on that same path, which needn't be the lowest by the other methods. These calculations missed their check against measurements. ωB97M-V's barriers are 13 kJ/mol (17%) off on average for molecules in water, and order 49 of 53 clearly different pairs rightly, but its differences are about as far off as the measured ones are large. Against films' etch rates it's 27 kJ/mol (30%) off for Si, Ge and their compounds, and 44 (54%) too low for metals' oxides. It orders only 24 of 35 clear pairs of films rightly, and wrongly makes nitride faster than silica in dilute HF, and Ge slower than Si in H₂O₂.", {"for": ["Sn(OH)₃–OSn(OH)₃", "Ti(OH)₃–OTi(OH)₃", "Zr(OH)₃–OZr(OH)₃", "Hf(OH)₃–OHf(OH)₃"], "about": "A metal starts with at most four neighbours here, fewer than it has in many solids, and so may react far more easily than its film. Its levels include its uptake of water, which is taken to be fast, so they aren't like for like with a nonmetal's. It can take up only the case's own few waters, which it shares with any second metal, so it may still have too few."}], "members": [{"member": "Si(OH)₃–OSi(OH)₃", "note": "Associative.", "ωB97M-V": 135.2, "PBE0-D3(BJ)": 134.2, "r²SCAN-D4": 129.6, "LC-ωPBE-D3(BJ)": 138.6, "CCSD(T)": 143.8, "ωB97M-V in C-PCM": 138.5}, {"member": "Ge(OH)₃–OGe(OH)₃", "note": "Direct.", "ωB97M-V": 104.6, "PBE0-D3(BJ)": 100.2, "r²SCAN-D4": 91.4, "LC-ωPBE-D3(BJ)": 108.0, "ωB97M-V in C-PCM": 102.4}, {"member": "Sn(OH)₃–OSn(OH)₃", "note": "Hydrolysis.", "ωB97M-V": 36.4, "PBE0-D3(BJ)": 32.7, "r²SCAN-D4": 37.2, "LC-ωPBE-D3(BJ)": 37.2, "ωB97M-V in C-PCM": 45.9}, {"member": "Ti(OH)₃–OTi(OH)₃", "note": "Hydrolysis.", "ωB97M-V": 45.8, "PBE0-D3(BJ)": 48.8, "r²SCAN-D4": 43.5, "LC-ωPBE-D3(BJ)": 48.7, "ωB97M-V in C-PCM": 44.8}, {"member": "Zr(OH)₃–OZr(OH)₃", "note": "Hydrolysis.", "ωB97M-V": 54.4, "PBE0-D3(BJ)": 52.9, "r²SCAN-D4": 53.9, "LC-ωPBE-D3(BJ)": 54.4, "ωB97M-V in C-PCM": 72.7}, {"member": "Hf(OH)₃–OHf(OH)₃", "note": "Hydrolysis.", "ωB97M-V": 52.7, "PBE0-D3(BJ)": 46.9, "r²SCAN-D4": 50.0, "LC-ωPBE-D3(BJ)": 50.8, "ωB97M-V in C-PCM": 78.2}], "agreement": {"margin": 4.0, "all methods": {"on_each_member's_sign": {"agree": 6, "disagree": 0}, "on_each_pair's_order": {"agree": 12, "disagree": 1, "too_close_to_tell": 2}}, "PBE0-D3(BJ) against ωB97M-V": {"on_each_member's_sign": {"agree": 6, "disagree": 0}, "on_each_pair's_order": {"agree": 13, "disagree": 0, "too_close_to_tell": 2}, "mean_difference": -2.23, "mean_absolute_difference_as_percent_of_the_mean_size": 4.5, "mean_absolute_difference_in_changes_between_members_as_percent_of_their_mean_size": 8.4}, "r²SCAN-D4 against ωB97M-V": {"on_each_member's_sign": {"agree": 6, "disagree": 0}, "on_each_pair's_order": {"agree": 14, "disagree": 0, "too_close_to_tell": 1}, "mean_difference": -3.92, "mean_absolute_difference_as_percent_of_the_mean_size": 5.8, "mean_absolute_difference_in_changes_between_members_as_percent_of_their_mean_size": 12.8}, "LC-ωPBE-D3(BJ) against ωB97M-V": {"on_each_member's_sign": {"agree": 6, "disagree": 0}, "on_each_pair's_order": {"agree": 13, "disagree": 0, "too_close_to_tell": 2}, "mean_difference": 1.43, "mean_absolute_difference_as_percent_of_the_mean_size": 2.9, "mean_absolute_difference_in_changes_between_members_as_percent_of_their_mean_size": 5.8}, "ωB97M-V in C-PCM against ωB97M-V": {"on_each_member's_sign": {"agree": 6, "disagree": 0}, "on_each_pair's_order": {"agree": 13, "disagree": 0, "too_close_to_tell": 2}, "mean_difference": 8.9, "mean_absolute_difference_as_percent_of_the_mean_size": 13.9, "mean_absolute_difference_in_changes_between_members_as_percent_of_their_mean_size": 30.1}}}, {"quantity": "the path's highest free energy above the separate reactants at 25 °C, in kJ/mol", "methods_and_checks": ["Each cluster is a free molecule, whose name gives the bond that breaks after a dash, or as atoms 1 and 2 of its SMILES, and one step's rate isn't a film's etch rate. The functionals' values are def2-TZVPD single points by PySCF 2.15.1, in SMD water unless another continuum is named, on B3LYP-D4's structures, which a learned potential proposed, and with B3LYP-D4's vibrations. Any CCSD(T) is Psi4 1.11's DLPNO, with MP2's correction to the basis limit and ωB97M-V's solvation. The separate reactants are the cluster alone, and the etchant with its waters, each at 1 mol/L but for water, which is pure. Every method's barrier is along the path whose top is the lowest found by ωB97M-V, though it may start from a minimum beside that path, and every method's highest free energy is on that same path, which needn't be the lowest by the other methods. These calculations missed their check against measurements. ωB97M-V's barriers are 13 kJ/mol (17%) off on average for molecules in water, and order 49 of 53 clearly different pairs rightly, but its differences are about as far off as the measured ones are large. Against films' etch rates it's 27 kJ/mol (30%) off for Si, Ge and their compounds, and 44 (54%) too low for metals' oxides. It orders only 24 of 35 clear pairs of films rightly, and wrongly makes nitride faster than silica in dilute HF, and Ge slower than Si in H₂O₂.", {"for": ["Sn(OH)₃–OSn(OH)₃", "Ti(OH)₃–OTi(OH)₃", "Zr(OH)₃–OZr(OH)₃", "Hf(OH)₃–OHf(OH)₃"], "about": "A metal starts with at most four neighbours here, fewer than it has in many solids, and so may react far more easily than its film. Its levels include its uptake of water, which is taken to be fast, so they aren't like for like with a nonmetal's. It can take up only the case's own few waters, which it shares with any second metal, so it may still have too few."}], "members": [{"member": "Si(OH)₃–OSi(OH)₃", "ωB97M-V": 135.2, "PBE0-D3(BJ)": 133.5, "r²SCAN-D4": 128.6, "LC-ωPBE-D3(BJ)": 138.6, "CCSD(T)": 143.8, "ωB97M-V in C-PCM": 138.5}, {"member": "Ge(OH)₃–OGe(OH)₃", "ωB97M-V": 104.6, "PBE0-D3(BJ)": 100.2, "r²SCAN-D4": 91.4, "LC-ωPBE-D3(BJ)": 108.0, "ωB97M-V in C-PCM": 102.4}, {"member": "Sn(OH)₃–OSn(OH)₃", "ωB97M-V": 22.9, "PBE0-D3(BJ)": 22.4, "r²SCAN-D4": 18.6, "LC-ωPBE-D3(BJ)": 26.4, "ωB97M-V in C-PCM": 27.6}, {"member": "Ti(OH)₃–OTi(OH)₃", "ωB97M-V": 45.8, "PBE0-D3(BJ)": 47.4, "r²SCAN-D4": 42.6, "LC-ωPBE-D3(BJ)": 48.7, "ωB97M-V in C-PCM": 44.3}, {"member": "Zr(OH)₃–OZr(OH)₃", "ωB97M-V": 38.1, "PBE0-D3(BJ)": 41.3, "r²SCAN-D4": 36.9, "LC-ωPBE-D3(BJ)": 40.7, "ωB97M-V in C-PCM": 40.8}, {"member": "Hf(OH)₃–OHf(OH)₃", "ωB97M-V": 34.0, "PBE0-D3(BJ)": 33.4, "r²SCAN-D4": 30.7, "LC-ωPBE-D3(BJ)": 35.2, "ωB97M-V in C-PCM": 43.1}], "agreement": {"margin": 4.0, "all methods": {"on_each_member's_sign": {"agree": 6, "disagree": 0}, "on_each_pair's_order": {"agree": 12, "disagree": 0, "too_close_to_tell": 3}}, "PBE0-D3(BJ) against ωB97M-V": {"on_each_member's_sign": {"agree": 6, "disagree": 0}, "on_each_pair's_order": {"agree": 15, "disagree": 0}, "mean_difference": -0.4, "mean_absolute_difference_as_percent_of_the_mean_size": 3.2, "mean_absolute_difference_in_changes_between_members_as_percent_of_their_mean_size": 6.1}, "r²SCAN-D4 against ωB97M-V": {"on_each_member's_sign": {"agree": 6, "disagree": 0}, "on_each_pair's_order": {"agree": 15, "disagree": 0}, "mean_difference": -5.3, "mean_absolute_difference_as_percent_of_the_mean_size": 8.4, "mean_absolute_difference_in_changes_between_members_as_percent_of_their_mean_size": 9.1}, "LC-ωPBE-D3(BJ) against ωB97M-V": {"on_each_member's_sign": {"agree": 6, "disagree": 0}, "on_each_pair's_order": {"agree": 15, "disagree": 0}, "mean_difference": 2.83, "mean_absolute_difference_as_percent_of_the_mean_size": 4.5, "mean_absolute_difference_in_changes_between_members_as_percent_of_their_mean_size": 1.8}, "ωB97M-V in C-PCM against ωB97M-V": {"on_each_member's_sign": {"agree": 6, "disagree": 0}, "on_each_pair's_order": {"agree": 12, "disagree": 0, "too_close_to_tell": 3}, "mean_difference": 2.68, "mean_absolute_difference_as_percent_of_the_mean_size": 6.2, "mean_absolute_difference_in_changes_between_members_as_percent_of_their_mean_size": 9.7}}}, {"quantity": "the free energy of the whole reaction with the neutral reagent, between separate molecules with no explicit water at 25 °C, in kJ/mol", "methods_and_checks": ["Each cluster is a free molecule, whose name gives the bond that breaks after a dash, or as atoms 1 and 2 of its SMILES, and one step's rate isn't a film's etch rate. The functionals' values are def2-TZVPD single points by PySCF 2.15.1, in SMD water unless another continuum is named, on B3LYP-D4's structures, which a learned potential proposed, and with B3LYP-D4's vibrations. Any CCSD(T) is Psi4 1.11's DLPNO, with MP2's correction to the basis limit and ωB97M-V's solvation. The separate reactants are the cluster alone, and the etchant with its waters, each at 1 mol/L but for water, which is pure.", "Against eight measured equilibria, ωB97M-V's net reactions are 28 kJ/mol (109%) too favourable for the four in which HF replaces a borate's OH, and 6 (47%) off on average for the rest."], "members": [{"member": "Si(OH)₃–OSi(OH)₃", "ωB97M-V": 0.0, "PBE0-D3(BJ)": 0.2, "r²SCAN-D4": -0.7, "LC-ωPBE-D3(BJ)": 1.8, "CCSD(T)": 1.7, "ωB97M-V in C-PCM": 1.0}, {"member": "Ge(OH)₃–OGe(OH)₃", "ωB97M-V": -7.4, "PBE0-D3(BJ)": -7.2, "r²SCAN-D4": -7.9, "LC-ωPBE-D3(BJ)": -6.9, "CCSD(T)": -6.5, "ωB97M-V in C-PCM": -3.5}, {"member": "Sn(OH)₃–OSn(OH)₃", "ωB97M-V": -12.3, "PBE0-D3(BJ)": -11.3, "r²SCAN-D4": -11.2, "LC-ωPBE-D3(BJ)": -11.4, "CCSD(T)": -8.0, "ωB97M-V in C-PCM": -9.2}, {"member": "Ti(OH)₃–OTi(OH)₃", "ωB97M-V": 10.6, "PBE0-D3(BJ)": 14.3, "r²SCAN-D4": 14.1, "LC-ωPBE-D3(BJ)": 12.0, "CCSD(T)": 25.3, "ωB97M-V in C-PCM": 9.7}, {"member": "Zr(OH)₃–OZr(OH)₃", "ωB97M-V": 3.5, "PBE0-D3(BJ)": 7.0, "r²SCAN-D4": 6.9, "LC-ωPBE-D3(BJ)": 4.0, "CCSD(T)": 14.0, "ωB97M-V in C-PCM": -0.5}, {"member": "Hf(OH)₃–OHf(OH)₃", "ωB97M-V": 4.7, "PBE0-D3(BJ)": 6.4, "r²SCAN-D4": 6.4, "LC-ωPBE-D3(BJ)": 4.1, "CCSD(T)": 12.6, "ωB97M-V in C-PCM": 1.8}], "agreement": {"margin": 4.0, "all methods": {"on_each_member's_sign": {"agree": 2, "disagree": 0, "too_close_to_tell": 4}, "on_each_pair's_order": {"agree": 10, "disagree": 0, "too_close_to_tell": 5}}, "PBE0-D3(BJ) against ωB97M-V": {"on_each_member's_sign": {"agree": 4, "disagree": 0, "too_close_to_tell": 2}, "on_each_pair's_order": {"agree": 13, "disagree": 0, "too_close_to_tell": 2}, "mean_difference": 1.72, "mean_absolute_difference_as_percent_of_the_mean_size": 26.8, "mean_absolute_difference_in_changes_between_members_as_percent_of_their_mean_size": 18.2}, "r²SCAN-D4 against ωB97M-V": {"on_each_member's_sign": {"agree": 4, "disagree": 0, "too_close_to_tell": 2}, "on_each_pair's_order": {"agree": 12, "disagree": 0, "too_close_to_tell": 3}, "mean_difference": 1.42, "mean_absolute_difference_as_percent_of_the_mean_size": 28.3, "mean_absolute_difference_in_changes_between_members_as_percent_of_their_mean_size": 21.6}, "LC-ωPBE-D3(BJ) against ωB97M-V": {"on_each_member's_sign": {"agree": 4, "disagree": 0, "too_close_to_tell": 2}, "on_each_pair's_order": {"agree": 12, "disagree": 0, "too_close_to_tell": 3}, "mean_difference": 0.75, "mean_absolute_difference_as_percent_of_the_mean_size": 14.8, "mean_absolute_difference_in_changes_between_members_as_percent_of_their_mean_size": 9.8}, "CCSD(T) against ωB97M-V": {"on_each_member's_sign": {"agree": 4, "disagree": 0, "too_close_to_tell": 2}, "on_each_pair's_order": {"agree": 12, "disagree": 0, "too_close_to_tell": 3}, "mean_difference": 6.67, "mean_absolute_difference_as_percent_of_the_mean_size": 103.9, "mean_absolute_difference_in_changes_between_members_as_percent_of_their_mean_size": 64.2}, "ωB97M-V in C-PCM against ωB97M-V": {"on_each_member's_sign": {"agree": 2, "disagree": 0, "too_close_to_tell": 4}, "on_each_pair's_order": {"agree": 11, "disagree": 0, "too_close_to_tell": 4}, "mean_difference": 0.0333, "mean_absolute_difference_as_percent_of_the_mean_size": 41.0, "mean_absolute_difference_in_changes_between_members_as_percent_of_their_mean_size": 38.5}}}]}